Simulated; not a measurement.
{"formula": "K3TmBi2S6", "space_group": "C2/m", "property": "refractive index and optical absorption", "method": {"name": "r²SCAN+rVV10 by independent particles, moved to HSE06's gap, without excitons, local fields, phonons or spin–orbit coupling", "program": "Our DFT code (and our DFT code for the ground state's spin–orbit coupling)", "known_error": "We have no test with 4f electrons held in the core, and in our tests on 54 other crystals with direct gaps over 1.2 eV, it missed the refractive index measured below the gap by 3% on average."}, "notes": ["If p, d or f levels of Bi form a band edge, spin–orbit coupling mixes them, which can brighten a weak or forbidden transition, though not one that parity forbids. The 4f electrons of Tm are held in the core, so every transition from or to them is missing, and the real crystal can absorb light below these onsets.", "The onsets share the error of HSE06's gap. In our tests on 56 compounds of Tl, Pb or Bi, HSE06 without spin–orbit coupling missed the measured gap by 0.5 eV on average, and was usually too wide.", "Coordinates of k are in the reciprocal axes of the conventional cell.", "The remaining notes are on the crystal's structure and ground state.", "Tm is calculated as trivalent, with its 4f electrons held in the core, so their moment and levels are left out. Its PAW file is pslibrary's, regenerated with an added f projector that was set by agreement with VASP.", "Tm's empty 4f level may really lie below the conduction band, and narrow the gap.", "Without spin–orbit coupling, the gap in r²SCAN+rVV10 of a compound of Pb, Bi or Po can be far wider than the real one, as it is in PbTe and Bi₂Te₃.", "With spin–orbit coupling a gap in r²SCAN+rVV10 is usually too narrow, so it needn't be nearer the real one than the gap without."], "structure": {"cell": {"a": 7.048, "b": 12.204, "c": 7.647, "beta": 107.9}, "sites": [["K", "2a", 0, 0, 0], ["K", "4g", 0, 0.3296, 0], ["Tm", "2d", 0, 0.5, 0.5], ["Bi", "4h", 0, 0.1662, 0.5], ["S", "4i", 0.2482, 0, 0.7095], ["S", "8j", 0.2303, 0.3391, 0.7084]], "relaxed_in": "r²SCAN+rVV10", "starting_structure": "a calculated one from the Alexandria database"}, "values": {"refractive_index_at_long_wavelengths": 2.53, "electronic_permittivity": 6.42, "refractive_index_at_589_nm": 2.74, "refractive_index_at_589_nm_by_polarisation": {"perpendicular to the ab plane": 2.53, "along a": 2.84, "along b": 2.84}, "birefringence_at_long_wavelengths": 0.225, "birefringence_at_589_nm": 0.307, "abbe_number": 9.4, "onset_of_direct_absorption_at_1_per_μm_eV": 3.3, "onset_above_band_gap_eV": 0.51, "onset_of_direct_absorption_at_10_per_μm_eV": 3.37, "direct_absorption_at_589_nm_per_μm": 0, "efficiency_of_an_ideal_solar_cell_0.5_μm_thick_by_direct_absorption_percent": 2.2}, "ground_state": {"method": "r²SCAN+rVV10", "program": "Our DFT code, and our DFT code for spin–orbit coupling", "energy_above_hull_meV_per_atom": 0, "magnetic_order_without_4f_moments": "none"}, "notes_on_the_results": {"notes": ["Every transition is moved up by 0.36 eV, which makes the least direct gap 2.81 eV, as in HSE06. That is also its band gap, to within 0.02 eV.", "The transition across r²SCAN+rVV10's least direct gap, at the zone-boundary point k = (0, 0, 0.5), is forbidden or nearly so: its Kane energy 2|p|²/m is under 0.01 eV. The first transition at that point whose mean Kane energy is 1 eV or more lies 0.96 eV higher.", "Direct absorption that is under 1 per μm, but can still matter in a thick piece, begins at the least direct gap of 2.81 eV.", "The polarisations' onsets lie close together: their spread, from where one reaches 1 per μm to where all do, is 0.02 eV.", "Up to 10 eV, the mean ε₂, smoothed by 0.1 eV, has peaks of 14 at 4.4 eV, 12 at 5.5 eV and 5.2 at 7.6 eV.", "The mean indices, the absorption, its onsets and the efficiency are from n and k averaged over the three principal polarisations, whose permittivities are the eigenvalues of the complex tensor. The electronic permittivity is the mean of those eigenvalues in the static limit, and so needn't be the mean index squared.", "Sunlight (AM1.5G) offers 3.2 mA/cm² above the band gap of 2.79 eV, of which a film 500 nm thick on a mirror, with no reflection at its front, absorbs 1.0. With only the radiative loss of a perfect absorber with that gap, a film's efficiency would be 2.2%.", "Spin–orbit coupling, which is left out, narrows the least direct gap by an estimated 0.60 eV, and may move the onsets by as much. The Abbe number would be lower, with the edge so near to blue light. A solar cell's efficiency could be far from this one. That estimate is from r²SCAN's gaps with and without the coupling, in our DFT code.", "The remaining notes are on the crystal's structure and ground state.", "The earlier builds can't add it with PAW files that hold 4f electrons in the core. The two runs' gaps are 1.83 eV with the coupling and 2.43 eV without it, and the gap that is given adds that change to the ground state's own."]}, "run_times": {"this_property": ["Our DFT code, HSE06 single point with band energies (12 atoms, 36 k-points, bands at 4 k-points): 2.5 min on 16 vCPUs (Intel Xeon).", "Our DFT code, r²SCAN+rVV10 single point with independent-particle optics (12 atoms, 63 k-points, 114 bands, k·p interpolation between the k-points): 2.2 min on 4 vCPUs (Intel Xeon).", "Our DFT code, r²SCAN+rVV10 single point with independent-particle optics (12 atoms, 63 k-points, 1 k-point for the optics, 27 empty bands): 54 s on 4 vCPUs (Intel Xeon).", "Together these used 53 vCPU-minutes."]}}